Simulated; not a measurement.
{"property": "core-level binding energies and their shifts (XPS)", "surface": "bare MgO(100)", "species": "Zr(NEtMe)4 (tetrakis(ethylmethylamido)zirconium), adsorbed whole. Its Zr is bonded to 1 O of the surface; 3 of its N are each bonded to 1 Mg of the surface.", "structure_from": "r²SCAN+rVV10 in our DFT code relaxed it, after a search with a learned potential. It's the lowest structure found in which the adsorbate stays whole, and its reactions, which may lead lower, weren't searched for. In that functional it lies at -1.85 eV from the clean slab and the free adsorbate.", "series": ["Core levels after adsorption of compounds of Zr on bare MgO(100), changing the ligands", "Core levels after adsorption of Zr(NEtMe)4 on bare oxides, changing the oxide"], "slab": "The slab was cut from the bulk crystal, with 3 planes, of which the lowest is held. Its back is bare and relaxed. Here its cell has 48 Mg, 48 O, Zr, 12 C, 4 N and 32 H in all, on 1.41 nm², which makes 0.71 of the added species per nm².", "definition": "A binding energy is the energy that takes one electron out of that atom's core shell, with the other electrons relaxed and the nuclei held, as in the main line of an X-ray photoelectron spectrum (XPS). It counts from the clean face's vacuum level, with the substrate's own lines held where they are on the clean face, as spectra are aligned in practice. A measured spectrum counts from the sample's Fermi level, and so lies several eV lower, so it's the distances between the lines here, the substrate's included, that compare with one. A shift is this line less the other, so that a positive one is a higher binding energy. Its initial-state part is the change in the depth of the shell's Kohn–Sham level without a hole, and its final-state part is the rest, which is negative where the hole is better screened. Satellites, multiplets and vibrations are left out.", "method": "Plane-wave PAW DFT in VASP 6.6.1, in r²SCAN, HSE06 and PBEsol, all on that one structure, with a cutoff of 450 eV, real-space projectors, Gaussian smearing of 0.05 eV, the Γ point, and the Coulomb kernel cut off across the vacuum. The PAW files are Mg_GW, O, Zr_sv, C, N_GW and H. Each energy is the difference of two self-consistent total energies, with and without the hole (ΔSCF). The hole is spherical and has no spin, and the rest of the core is frozen. The runs have no spin. The electron leaves the slab. Our own classical correction turns the thin slab, with a hole in every cell, into a thick solid with one hole. It treats the hole as a charge in a layered dielectric (after Komsa and Pasquarello, Phys. Rev. Lett. 110, 095505, 2013), whose permittivity is the slab's own answer to a field in r²SCAN. With a hole the bands' fillings are held, with few or no empty bands, so VASP's warnings of too few bands and of their order are expected. The energy is minimised until a step gains under 3 meV, or for at most 16 steps (twice, if those still gain over 30), in PBEsol from the ground state's orbitals, and then in each other functional from the last one's. That aims at the state which grows out of the ground state, though where the hole pulls an empty level down, electrons can drift into it. Charges are Bader's, from critic2, and count the hole's own. They're only a rough guide to a shift, since a hole makes its atom's basin swell, and the border between two atoms of one element moves easily. So a species' gain of Bader electrons overstates what the hole draws from the slab, most of all where its atom is bonded to the surface. A bond here is a distance within about 0.4 Å of the sum of two covalent radii.", "scale": "The calculation gives only differences, so each functional is made to match one measured line of each element, which no shift depends on: Zr 3d5/2 at 178.8 eV from the Fermi level in zirconium (as given by the X-Ray Data Booklet), with HSE06 made to match r²SCAN on ZrCl4 gas instead; N 1s at 405.52 eV in NH3 gas (as given by Jana and Herbert, 2023); C 1s at 290.84 eV in CH4 gas (as given by Wang and Chong, 2025); Mg 2p3/2 at 49.5 eV from the Fermi level in magnesium (as given by the X-Ray Data Booklet), with HSE06 made to match r²SCAN on MgCp2 gas instead; O 1s at 539.9 eV in H2O gas (as given by Ozaki et al., 2016). ", "known_errors": "Our lab check was on OH, water and small molecules on oxides, half of them on TiO₂. r²SCAN missed 14 measured shifts between two lines of one element in one sample by 0.30 eV on average, or 11% of their mean size (HSE06 by 0.31 eV and PBEsol by 0.29 eV), and by 1.1 at most, and had the right sign in 14 of the 14 of 0.2 eV or more. It missed 4 distances between lines of unlike elements by 0.34 eV on average, or 0.16% (HSE06 by 0.26 eV and PBEsol by 0.53 eV), and by 0.5 at most. That met our own marks. It had no case like this one, with such a species on this sort of substrate, so these values' errors may be larger. A transition metal's own line in a compound is less sure: r²SCAN missed 6 measured shifts of Ti, Cr, Fe and Co between gases by 0.45 eV on average, or 18% (HSE06 by 0.30 eV). The scale of Zr and Mg is set in a metallic crystal, and carries over to other materials less well. On such scales r²SCAN's binding energies of gases were off from measurements by -0.1 to +0.1 eV for Sn, -1.2 to -0.3 eV for Ti, -1.1 to -0.3 eV for Cr, +0.3 to +0.4 eV for Fe and +0.2 to +0.9 eV for Co (at most 0.3%), and no other element was tested. A distance between such a line and another element's has that error too, and shifts between like compounds should be surer. On the molecules by which we chose the PAW files, r²SCAN's shifts differed on average from those of all-electron PySCF, whose whole core relaxes, by 0.05 eV for Zr (2%; 4 molecules; 0.05 eV in the final-state part alone), 0.04 eV for N (1%; 8 molecules; 0.02 eV in the final-state part alone), 0.05 eV for C (1%; 10 molecules; 0.03 eV in the final-state part alone), 0.29 eV for Mg (12%; 4 molecules; 0.07 eV in the final-state part alone) and 0.03 eV for O (2%; 8 molecules; 0.05 eV in the final-state part alone). In tests on a few insulators and semiconductors, a line moved by 0.03 eV on average and 0.16 at most with the holes twice as far apart, at the same coverage (21 holes, in PBEsol); by 0.03 eV on average and 0.10 at most with a thicker slab (9 holes, in PBEsol); by 0.01 eV on average and 0.08 at most with a finer k-mesh (15 holes, in PBEsol); by 0.03 eV on average and 0.13 at most with a cutoff of 600 eV and exact projectors (9 holes, in r²SCAN). Between our thin slabs of one compound, the distance of the substrate's own lines from each other varies by up to about 0.4 eV (0.7 in SrTiO₃). No shift of a surface species from a free molecule was checked against measurements, and such a one also has the error of the face's vacuum level. The lines are for this coverage, and include the field of the species in the other cells. In three PBEsol tests outside metals, a quarter of the coverage moved a line by 0.14 to 0.37 eV, or 14 to 27% of the species' change to the vacuum level. A line also depends on its structure: bonds 0.02 Å shorter moved one molecule's Hf 4f by 0.22 eV.", "substrate": {"about": "Its own lines are of a hole on one atom near the clean slab's middle, which is only 2 Å under its outermost atoms, moved by their initial-state shifts to the mean of that element's atoms there.", "binding_energy_eV": {"Mg 2p3/2": {"r²SCAN": 53.14, "HSE06": 53.14, "PBEsol": 53.01}, "O 1s": {"r²SCAN": 533.87, "HSE06": 533.69, "PBEsol": 534.04}}, "electronic_permittivity_in_the_slab's_middle_in_r²SCAN": 3.1, "change_of_the_vacuum_level_from_the_clean_face's_in_r²SCAN_eV": -0.09}, "lines": [{"line": "Zr 3d5/2", "atom": "Zr1", "which_is": "Zr in Zr(NEtMe)4, bonded to 4 N, and to O of the surface", "atoms_like_it_with_itself": 1, "bond_lengths_ang": {"N": [2.12, 2.14, 2.15, 2.18], "surface O": [2.28]}, "height_over_the_clean_face's_outermost_heavy_atom_ang": 2.6, "binding_energy_eV": {"r²SCAN": 185.18, "HSE06": 185.17, "PBEsol": 184.85}, "shifts": [{"from": "free Zr(NEtMe)4's Zr bonded to 4 N", "eV": {"r²SCAN": 0.03, "HSE06": 0.02, "PBEsol": -0.01}, "initial-state_part_in_r²SCAN_eV": 0.85, "final-state_part_in_r²SCAN_eV": -0.82}], "in_r²SCAN": {"bader_charge_without_and_with_the_hole_e": [2.39, 2.29], "species'_gain_of_bader_electrons_with_the_hole": 0.21, "correction_for_the_hole's_images_already_included_eV": 2.35}}, {"line": "N 1s", "atom": "N2", "which_is": "N in Zr(NEtMe)4, bonded to 2 C and Zr, and to Mg of the surface", "atoms_like_it_with_itself": 3, "bond_lengths_ang": {"C": [1.46, 1.46], "Zr": [2.15], "surface Mg": [2.47]}, "height_over_the_clean_face's_outermost_heavy_atom_ang": 2.6, "binding_energy_eV": {"r²SCAN": 402.3, "HSE06": 402.28, "PBEsol": 402.46}, "shifts": [{"from": "free Zr(NEtMe)4's N bonded to 2 C and Zr", "eV": {"r²SCAN": -0.35, "HSE06": -0.39, "PBEsol": -0.37}, "initial-state_part_in_r²SCAN_eV": 0.44, "final-state_part_in_r²SCAN_eV": -0.79}], "in_r²SCAN": {"bader_charge_without_and_with_the_hole_e": [-1.31, -1.22], "species'_gain_of_bader_electrons_with_the_hole": 0.14, "range_of_the_like_atoms'_initial-state_shifts_from_this_one_eV": [-0.13, 0.08], "correction_for_the_hole's_images_already_included_eV": 2.31}}, {"line": "C 1s", "atom": "C3", "which_is": "C in Zr(NEtMe)4, bonded to 3 H and N", "atoms_like_it_with_itself": 4, "bond_lengths_ang": {"H": [1.09, 1.1, 1.1], "N": [1.46]}, "height_over_the_clean_face's_outermost_heavy_atom_ang": 3.0, "binding_energy_eV": {"r²SCAN": 289.95, "HSE06": 289.95, "PBEsol": 289.9}, "shifts": [{"from": "free Zr(NEtMe)4's C bonded to 3 H and N (the mean of 4 such atoms, at 290.77 eV in r²SCAN, which lie from 290.72 to 290.89)", "eV": {"r²SCAN": -0.82, "HSE06": -0.85, "PBEsol": -0.84}, "initial-state_part_in_r²SCAN_eV": 0.12, "final-state_part_in_r²SCAN_eV": -0.94}], "in_r²SCAN": {"bader_charge_without_and_with_the_hole_e": [0.3, -0.8], "species'_gain_of_bader_electrons_with_the_hole": 0.13, "range_of_the_like_atoms'_initial-state_shifts_from_this_one_eV": [-0.32, 0.24], "correction_for_the_hole's_images_already_included_eV": 2.32}}, {"line": "N 1s", "atom": "N4", "which_is": "N in Zr(NEtMe)4, bonded to 2 C and Zr", "atoms_like_it_with_itself": 1, "bond_lengths_ang": {"C": [1.45, 1.45], "Zr": [2.12]}, "height_over_the_clean_face's_outermost_heavy_atom_ang": 4.8, "binding_energy_eV": {"r²SCAN": 401.75, "HSE06": 401.74, "PBEsol": 401.93}, "shifts": [{"from": "free Zr(NEtMe)4's N bonded to 2 C and Zr", "eV": {"r²SCAN": -0.9, "HSE06": -0.93, "PBEsol": -0.9}, "initial-state_part_in_r²SCAN_eV": -0.14, "final-state_part_in_r²SCAN_eV": -0.76}], "in_r²SCAN": {"bader_charge_without_and_with_the_hole_e": [-1.27, -1.21], "species'_gain_of_bader_electrons_with_the_hole": 0.16, "correction_for_the_hole's_images_already_included_eV": 2.48}}, {"line": "C 1s", "atom": "C5", "which_is": "C in Zr(NEtMe)4, bonded to 2 H, N and C", "atoms_like_it_with_itself": 4, "bond_lengths_ang": {"H": [1.09, 1.1], "N": [1.47], "C": [1.53]}, "height_over_the_clean_face's_outermost_heavy_atom_ang": 3.4, "binding_energy_eV": {"r²SCAN": 290.12, "HSE06": 290.13, "PBEsol": 290.11}, "shifts": [{"from": "free Zr(NEtMe)4's C bonded to 2 H, N and C", "eV": {"r²SCAN": -0.66, "HSE06": -0.69, "PBEsol": -0.68}, "initial-state_part_in_r²SCAN_eV": 0.19, "final-state_part_in_r²SCAN_eV": -0.85}], "in_r²SCAN": {"bader_charge_without_and_with_the_hole_e": [0.37, -0.73], "species'_gain_of_bader_electrons_with_the_hole": 0.12, "range_of_the_like_atoms'_initial-state_shifts_from_this_one_eV": [-0.29, 0.23], "correction_for_the_hole's_images_already_included_eV": 2.35}}, {"line": "C 1s", "atom": "C6", "which_is": "C in Zr(NEtMe)4, bonded to 3 H and C", "atoms_like_it_with_itself": 4, "bond_lengths_ang": {"H": [1.09, 1.09, 1.09], "C": [1.53]}, "height_over_the_clean_face's_outermost_heavy_atom_ang": 3.2, "binding_energy_eV": {"r²SCAN": 289.28, "HSE06": 289.28, "PBEsol": 289.27}, "shifts": [{"from": "free Zr(NEtMe)4's C bonded to 3 H and C", "eV": {"r²SCAN": -0.81, "HSE06": -0.82, "PBEsol": -0.82}, "initial-state_part_in_r²SCAN_eV": 0.13, "final-state_part_in_r²SCAN_eV": -0.94}], "in_r²SCAN": {"bader_charge_without_and_with_the_hole_e": [0.02, -1.1], "species'_gain_of_bader_electrons_with_the_hole": 0.11, "range_of_the_like_atoms'_initial-state_shifts_from_this_one_eV": [-0.08, 0.24], "correction_for_the_hole's_images_already_included_eV": 2.33}}, {"line": "Mg 2p3/2", "atom": "Mg7", "which_is": "surface Mg bonded to 5 O, and to N of the species", "atoms_like_it_with_itself": 3, "bond_lengths_ang": {"O": [2.07, 2.09, 2.15, 2.15, 2.2], "species N": [2.47]}, "height_over_the_clean_face's_outermost_heavy_atom_ang": 0.1, "binding_energy_eV": {"r²SCAN": 53.58, "HSE06": 53.64, "PBEsol": 53.42}, "shifts": [{"from": "the substrate's own line", "eV": {"r²SCAN": 0.44, "HSE06": 0.49, "PBEsol": 0.41}, "initial-state_part_in_r²SCAN_eV": 0.43, "final-state_part_in_r²SCAN_eV": 0.01}], "in_r²SCAN": {"bader_charge_without_and_with_the_hole_e": [1.68, 2.25], "range_of_the_like_atoms'_initial-state_shifts_from_this_one_eV": [-0.06, 0.06], "correction_for_the_hole's_images_already_included_eV": 2.13}}, {"line": "O 1s", "atom": "O8", "which_is": "surface O bonded to 4 Mg, and to Zr of the species", "atoms_like_it_with_itself": 1, "bond_lengths_ang": {"Mg": [2.15, 2.19, 2.2, 2.23], "species Zr": [2.28]}, "height_over_the_clean_face's_outermost_heavy_atom_ang": 0.4, "binding_energy_eV": {"r²SCAN": 533.98, "HSE06": 533.88, "PBEsol": 534.1}, "shifts": [{"from": "the substrate's own line", "eV": {"r²SCAN": 0.11, "HSE06": 0.19, "PBEsol": 0.06}, "initial-state_part_in_r²SCAN_eV": 0.76, "final-state_part_in_r²SCAN_eV": -0.65}], "in_r²SCAN": {"bader_charge_without_and_with_the_hole_e": [-1.62, -0.95], "correction_for_the_hole's_images_already_included_eV": 2.18}}], "agreement_of_the_functionals": {"shifts_whose_sign_they_agree_on": 6, "shifts_whose_sign_they_disagree_on": 0, "other_shifts_within_0.1_eV_of_zero_in_one_or_more": 2, "their_mean_span": "0.05 eV, or 10% of the shifts' mean size"}, "clean_face's_top_atoms'_binding_energies_in_r²SCAN_eV": ["O bonded to 5 Mg, 0.0 Å deep: 533.71", "Mg bonded to 5 O, 0.0 Å deep: 53.87"], "structure": {"about": "In Å, with z along the outward normal. The atoms with lines are numbered, and the rest of the species and the slab's nearest atoms follow.", "cell_ang": [[11.866, 0.0, 0.0], [0.0, 11.866, 0.0], [0.0, 0.0, 22.0]], "atoms": ["Zr1 0.00 0.00 0.00", "N2 1.99 0.81 -0.07", "C3 1.81 2.19 0.36", "N4 0.11 -0.02 2.11", "C5 -1.86 -2.58 0.77", "C6 -2.12 -4.07 0.55", "Mg7 1.78 1.08 -2.52", "O8 0.24 -0.39 -2.24", "N -0.82 -2.02 -0.09", "C 0.45 -2.67 0.21", "H -2.47 -4.24 -0.47", "H -1.22 -4.66 0.73", "H -2.89 -4.42 1.24", "H -1.59 -2.43 1.83", "H -2.79 -2.03 0.60", "H 1.31 -2.04 -0.09", "H 0.57 -2.85 1.29", "H 0.60 -3.60 -0.34", "C 1.57 -1.16 3.82", "C 1.26 0.09 3.00", "C -1.11 -0.09 2.89", "H 1.75 -2.02 3.16", "H 0.76 -1.42 4.50", "H 2.47 -1.01 4.42", "H 1.10 0.93 3.70", "H 2.14 0.34 2.41", "H -1.14 -0.94 3.58", "H -1.99 -0.17 2.25", "H -1.24 0.82 3.51", "C 3.63 -1.06 0.41", "C 3.36 0.42 0.27", "H 3.36 -1.61 -0.49", "H 3.09 -1.49 1.25", "H 4.70 -1.22 0.58", "H 3.64 0.91 1.22", "H 4.07 0.86 -0.46", "H 0.80 2.54 0.13", "H 2.50 2.86 -0.18", "H 1.98 2.33 1.44", "C -1.47 3.17 1.61", "C -1.57 2.84 0.13", "N -1.60 1.41 -0.20", "C -2.93 0.89 0.11", "H -1.44 4.25 1.75", "H -0.57 2.73 2.05", "H -2.33 2.79 2.17", "H -0.74 3.31 -0.40", "H -2.49 3.30 -0.28", "H -3.69 1.47 -0.44", "H -3.20 0.99 1.17", "H -3.03 -0.15 -0.18", "O 3.21 2.56 -2.65", "O 3.20 -0.44 -2.70", "O 0.23 2.57 -2.62", "Mg -1.28 -1.95 -2.43", "O 1.69 1.05 -4.72", "Mg 1.74 -1.93 -2.69", "Mg -1.34 1.15 -2.58", "Mg 4.69 1.06 -2.71", "O -2.76 -3.40 -2.64", "Mg -4.24 1.07 -2.70", "O 0.24 -3.40 -2.68", "Mg -1.27 -7.81 -2.70", "O -2.75 -0.42 -2.64", "Mg 0.21 -0.41 -4.79", "O -2.78 2.59 -2.71", "Mg 4.69 -1.90 -2.70", "Mg -1.26 -4.87 -2.70", "O 3.19 -3.39 -2.64", "Mg 1.71 4.04 -2.69", "Mg 1.71 -4.88 -2.70", "Mg -4.23 -4.87 -2.69", "Mg 3.18 2.54 -4.75", "Mg 3.18 -0.41 -4.76", "O -2.75 -6.34 -2.65"]}, "run_times": ["the ground state of a slab in VASP, in PBEsol and then r²SCAN and then HSE06, with its answer to a field (145 atoms): 945 s on 16 vCPUs (AMD EPYC).", "a core hole of a slab in VASP, in PBEsol and then r²SCAN and then HSE06, 8 runs (145 atoms): 533 to 1,887 s each on 16 vCPUs (AMD EPYC, Intel Xeon)."]}